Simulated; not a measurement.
{"formula": "CrPaSi2O8", "space_group": "I-4m2", "property": "magnetic ground state among collinear orders", "method": {"name": "r²SCAN+U (U = 1 eV on Cr)", "program": "dft", "known_error": "On oxides and halides with a U in our tests, it told rightly whether a magnet has a net moment or is an antiferromagnet in 158 of 184, missed measured ordered moments by 0.3 μB on average, and gave an order to 10 of 11 that really have none."}, "notes": ["The moments are spins alone, and a site's is that within a sphere whose radius is about 0.4 of its atom's shortest bond.", "The values with spin–orbit coupling rest on a further run, with no atom moved and the spins started along c. All the others leave it out.", "Few compounds of Pa have been made, so a missing competing phase is likelier than usual.", "In our tests on oxides, the gap in r²SCAN with a U missed measured ones by 0.5 eV on average, and was about as often too wide as too narrow."], "caution": "Some of these results are doubtful; see the notes after them.", "values": {"magnetic_order": "antiferromagnetic", "kind_of_order_is_decided_in_this_method": true, "net_moment_μB_per_formula_unit": 0.0, "site_moments_μB": {"Cr": [2.57, -2.57]}, "with_spin_orbit": {"sizes_of_spin_moments_μB": {"Cr": 2.57}}, "without_it_on_the_same_k_points": {"sizes_of_spin_moments_μB": {"Cr": 2.57}}, "list_of_orders": [{"order": "the ground state's order (spins opposed in all of the Cr–Cr pairs at 5.61 Å, none at 6.16 Å and none at 6.64 Å)", "energy_meV_per_magnetic_atom": -0.6}, {"order": "parallel spins", "energy_meV_per_magnetic_atom": 0}, {"order": "spins opposed in half of the Cr–Cr pairs at 5.61 Å, all at 6.16 Å and half at 6.64 Å", "energy_meV_per_magnetic_atom": 0.2}, {"order": "spins opposed in half of the Cr–Cr pairs at 5.61 Å, all at 6.16 Å and all at 6.64 Å", "energy_meV_per_magnetic_atom": 1.2}]}, "structure": {"cell": {"a": 6.636, "c": 6.165}, "sites": [["Cr", "2a", 0, 0, 0], ["Pa", "2c", 0, 0.5, 0.25], ["Si", "2b", 0, 0, 0.5], ["Si", "2d", 0, 0.5, 0.75], ["O", "8i", 0.1813, 0, 0.6741], ["O", "8i", 0.3105, 0, 0.0767]], "relaxed_in": "r²SCAN+U (U = 1 eV on Cr)", "starting_structure": "a calculated one from the Alexandria database"}, "ground_state": {"method": "r²SCAN+U", "program": "dft", "energy_above_hull_meV_per_atom": 205}, "notes_on_the_results": {"notes": ["By their coarse meshes of k-points, the list's energies can be several meV off.", "Spins are opposed in all of the Cr–Cr pairs at 5.61 Å and in none at 6.16 Å. The spins form alternating (100) layers, 3.3 Å apart.", "This is the lowest state found from six collinear starts. The list's distances and energies, per Cr, are from rougher runs with fewer k-points, on the structure relaxed from parallel spins. With the full k-points, and relaxed only where that promised a gain, this state lies 0.7 meV per Cr below parallel spins. Relaxing this order promised next to no gain, so its structure is the one to which the parallel start relaxed. The list leaves out further states, from +1.4 up."]}}